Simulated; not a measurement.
{"formula": "Ba9Ge3N2", "space_group": "P-3m1", "property": "band gap", "method": {"name": "HSE06, without phonons or spin–orbit coupling", "program": "dft", "known_error": "In our tests HSE06 closed several narrow gaps, of up to 0.3 eV, and an optical one of 0.75 eV. A zero can also be false where the real crystal has a lower symmetry."}, "notes": ["The calculation keeps the crystal's symmetry, so it could miss a gap that needs orbitals or charges to order, or atoms to pair."], "caution": "The crystal's structure or ground state is in some doubt; see the notes after the results.", "structure": {"cell": {"a": 7.638, "c": 9.426}, "sites": [["Ba", "3e", 0.5, 0, 0], ["Ba", "6i", 0.1721, 0.8279, 0.3263], ["Ge", "1a", 0, 0, 0], ["Ge", "2d", "1/3", "2/3", 0.6651], ["N", "2d", "1/3", "2/3", 0.1857]], "relaxed_in": "r²SCAN", "starting_structure": "a guess, made by putting other elements into a known structure and scaling its cell"}, "values": {"band_gap_eV": 0.0}, "ground_state": {"method": "r²SCAN", "program": "dft", "energy_above_hull_meV_per_atom": 56, "band_gap_eV": 0.0, "magnetic_order": "none"}, "notes_on_the_results": {"notes": ["The valence and conduction bands overlap, by at least 0.30 eV.", "The remaining notes are on the crystal's structure and ground state.", "The ground state's bands, in r²SCAN, touch or overlap only slightly, and that functional can close a real gap."]}, "run_times": {"this_property": ["HSE06 single point with band energies (14 atoms, 36 k-points, bands at 7 k-points): 4.7 min on 16 vCPUs (AMD EPYC)."]}}